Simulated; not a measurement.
{"formula": "Cs2Tl2Se3", "space_group": "C2/m", "property": "electric field gradients and quadrupole couplings", "method": {"name": "r²SCAN+rVV10", "program": "dft", "known_error": "In our tests on 74 crystals, 83 quadrupole couplings of various elements lay typically 10% from the measured ones, and within 25% four times in five, though small ones can be far off."}, "notes": ["The gradients are for atoms at rest. Vzz is the tensor's principal value of largest size. A coupling is the size of eQVzz/h, for the isotope's tabulated quadrupole moment Q (Stone, IAEA, INDC(NDS)-0833, 2021). A site's number counts its element's sites in the structure's order.", "Spin–orbit coupling is left out, which can move the gradients at and beside Tl. In our tests it moved some heavy elements' by next to nothing, and Bi's in Bi₂Se₃ by over half.", "We haven't compared a gradient at Tl with measurement, so the known error doesn't cover it."], "caution": "The crystal's structure or ground state is in some doubt; see the notes after the results.", "structure": {"cell": {"a": 15.555, "b": 4.451, "c": 9.316, "beta": 123.54}, "sites": [["Cs", "4i", 0.4516, 0, 0.2459], ["Tl", "4i", 0.1941, 0, 0.2968], ["Se", "2a", 0, 0, 0], ["Se", "4i", 0.164, 0, 0.584]], "relaxed_in": "r²SCAN+rVV10", "starting_structure": "a calculated one from the Alexandria database"}, "values": {"sites": {"Cs": {"Vzz_1e21_V_per_m2": 8.2, "asymmetry": 0.54, "Vzz_axis": "at 87° to its shortest bond (to Se)", "isotope": "133Cs", "quadrupole_coupling_size_MHz": 0.68, "highest_NQR_line_MHz": 0.141}, "Tl": {"Vzz_1e21_V_per_m2": -16.0, "asymmetry": 0.63}, "Se1": {"Vzz_1e21_V_per_m2": 55.5, "asymmetry": 0.09}, "Se2": {"Vzz_1e21_V_per_m2": 6.72, "asymmetry": 0.74}}}, "ground_state": {"method": "r²SCAN+rVV10", "program": "dft", "energy_above_hull_meV_per_atom": 52, "magnetic_order": "none"}, "notes_on_the_results": {"notes": ["The remaining notes are on the crystal's structure and ground state.", "The crystal's relaxation moved far from the starting structure.", "In r²SCAN+rVV10, a gap as narrow as this crystal's is often half the real one, or less."]}, "run_times": {"this_property": ["r²SCAN+rVV10 single point with electric field gradients (7 atoms, 144 k-points): 43 s on 4 vCPUs (Intel Xeon)."]}}